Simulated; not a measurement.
{"formula": "C4H8N2O4", "space_group": "Pbca", "property": "refractive index and optical absorption", "method": {"name": "r²SCAN+rVV10 by independent particles, moved to HSE06's gap, without excitons, local fields, phonons or spin–orbit coupling", "program": "dft", "known_error": "In our tests on three crystals of molecules or rare-gas atoms the refractive index was 6 to 9% too high, partly because their relaxed cells are denser than the measured ones."}, "notes": ["Local fields, which are strong in a molecule or a molecular ion, would lower the index most along its bonds, and can halve the birefringence, though they hardly changed a carbonate's.", "The onsets rest on HSE06's gap, which is too narrow in such crystals, and leave out excitons, which lower a real edge and so take back much of that error, or reverse it. In our two tests, that gap lay 0.3 and 0.4 eV above the measured edge of absorption.", "The remaining notes are on the crystal's structure and ground state.", "In a crystal of molecules, the gap in r²SCAN+rVV10 was typically 35 to 45% narrower than by G₀W₀ in our tests."], "values": {"refractive_index_at_long_wavelengths": 1.62, "electronic_permittivity": 2.63, "refractive_index_at_589_nm": 1.64, "refractive_index_at_589_nm_by_polarisation": {"along a": 1.56, "along b": 1.59, "along c": 1.75}, "birefringence_at_long_wavelengths": 0.173, "birefringence_at_589_nm": 0.187, "abbe_number": 55, "onset_of_direct_absorption_at_1_per_μm_eV": 6.51, "onset_above_band_gap_eV": 0.08, "onset_of_direct_absorption_at_10_per_μm_eV": 6.69, "direct_absorption_at_589_nm_per_μm": 0, "efficiency_of_an_ideal_solar_cell_0.5_μm_thick_by_direct_absorption_percent": 0.0}, "structure": {"cell": {"a": 6.352, "b": 7.157, "c": 12.658}, "sites": [["C", "8c", 0.0457, 0.0187, 0.0548], ["C", "8c", 0.1247, 0.6684, 0.2941], ["H", "8c", 0.0275, 0.6063, 0.6041], ["H", "8c", 0.1288, 0.7271, 0.9432], ["H", "8c", 0.1708, 0.5569, 0.1126], ["H", "8c", 0.2198, 0.7111, 0.7701], ["O", "8c", 0.0688, 0.5465, 0.23], ["O", "8c", 0.2411, 0.5638, 0.0423], ["N", "8c", 0.0741, 0.6672, 0.396]], "relaxed_in": "r²SCAN+rVV10", "starting_structure": "a measured one from the Crystallography Open Database"}, "ground_state": {"method": "r²SCAN+rVV10", "program": "dft", "energy_above_hull_meV_per_atom": 172, "magnetic_order": "none"}, "notes_on_the_results": {"notes": ["Every transition is moved up by 1.27 eV, which makes the least direct gap 6.43 eV, as in HSE06. That is also its band gap.", "The transition across r²SCAN+rVV10's least direct gap, at Γ, is weak: its Kane energy 2|p|²/m is 0.15 eV, as a mean over polarisations (0.00 along a, 0.00 along b and 0.46 along c). The first transition at that point whose mean Kane energy is 1 eV or more lies 0.24 eV higher.", "Some polarisation reaches 1 per μm at 6.46 eV, and at 6.72 eV all of them do, a spread of 0.26 eV. By axis, it is first reached at 6.72 eV along a, 6.60 eV along b and 6.46 eV along c.", "Up to 13 eV, the mean ε₂, smoothed by 0.1 eV, has 6 peaks, of which the lowest in energy and the most prominent are 3.3 at 7.0 eV, 2.2 at 7.9 eV, 2.3 at 10.3 eV and 2.0 at 11.1 eV."]}, "run_times": {"this_property": ["HSE06 single point with band energies (72 atoms, 12 k-points, bands at 6 k-points): 39 s on 16 vCPUs (Intel Xeon).", "r²SCAN+rVV10 single point with independent-particle optics (72 atoms, 36 k-points, 18-point k-mesh for the optics, 270 bands, k·p interpolation between the k-points): 33 s on 16 vCPUs (AMD EPYC).", "r²SCAN+rVV10 single point with independent-particle optics (72 atoms, 36 k-points, 1 k-point for the optics, 108 empty bands): 25 s on 16 vCPUs (AMD EPYC).", "Together these used 26 vCPU-minutes."]}}